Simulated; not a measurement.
{"material": "amorphous SiO₂/largely crystalline HfO₂ with an oxide layer of 50% Ge and 50% Zr", "family": "dipole layers between amorphous silica and largely crystalline hafnia", "design": {"dopant": "Ge", "codopant": "Zr", "share": 50}, "added_cations_1e14_per_cm2": {"Ge": 3.63, "Zr": 3.63}, "method": "Learned potentials made this structure. NEP89 quenched the two films, and PET-MAD relaxed them, and then, with every mass set to 25 u, melted the middle of the stack at 5000 K, held it at 3200 K for 4.5 ps, cooled it to 1400 K in 9 ps and then to 100 K, and relaxed it. r²SCAN at 500 eV (PAW, Γ point, dipole correction) then relaxed it for up to 12 steps, towards 0.12 eV/Å. Atoms tagged 0 stayed where the potentials put them, and those tagged 2 moved as one body. The undoped stacks' and crystalline oxides' values were calculated beforehand in the DFT code, with the same PAW files. A threshold shift is the vacuum step of a blank, which is the same stack with a layer of HfO₂, less this stack's.", "check_against_measurements": "This method missed its check: for six elements, differences between mean shifts were 0.32 V off, where 0.25 was allowed and predicting no change gives 0.44. That supports a large change's direction, and not its size. The other quantities are unchecked. No measured shift was compared for Ge. No measured shift was compared for Zr.", "limits": "There is no silicon channel, gate metal or fixed charge, and the layer was put at the interface by hand. The potentials have no explicit long-range electrostatics. PET-MAD's energies favour large dipoles more than r²SCAN's do, so it probably exaggerates differences between layers. The slab's free faces can set its gap. The melt's height is fixed by an assumed volume for each oxide, which the added thickness mostly repeats.", "note": "This is one small glass. Its step scatters from glass to glass by 0.6 to 1.2 V, depending on the layer, so only the mean of many is a prediction. A state's shares are as the DFT code divides it among the atoms, and another division would give other shares.", "zero_of_the_shifts": "The blank only adds HfO₂ to HfO₂, which should shift nothing, yet its vacuum step lies 0.26 ± 0.05 V from that of the stack with no layer, for an unknown cause. So the zero of these shifts is unsure by about that much, and those from the blank were mostly more negative than the measured ones. This layer's mean shift is negative from the blank and positive from the stack with no layer, so the calculation doesn't show which way it moves a threshold.", "threshold_shift_of_all_cells_V": {"mean": -0.046, "standard_error": 0.062, "cells": 127, "mean_from_the_stack_with_no_layer": 0.218}, "r2SCAN": {"vacuum_step_hafnia_less_silica_eV": -1.232, "slab_gap_eV": 3.958, "highest_filled_state_shares": {"O": 0.96, "Si": 0.03, "Hf": 0.01, "Zr": 0.0, "Ge": 0.01}, "lowest_empty_state_shares": {"O": 0.48, "Si": 0.02, "Hf": 0.18, "Zr": 0.26, "Ge": 0.07}, "threshold_shift_V": -0.391, "largest_force_left_eV_per_angstrom": 0.404, "dopants": {"Ge": {"effective_coordination_number": 3.97, "oxygen_bond_angstrom": 1.764, "share_of_its_oxygens_on_Si": 0.13, "share_of_its_oxygens_on_Hf": 0.53}, "Zr": {"effective_coordination_number": 4.29, "oxygen_bond_angstrom": 2.045, "share_of_its_oxygens_on_Si": 0.06, "share_of_its_oxygens_on_Hf": 0.72}}, "Si_O_Si_bridges": 46, "oxygens_on_one_Si": 4, "O_O_bonds": 0}, "structure_from_the_learned_potentials": {"cell_angstrom": [10.5, 10.5, 29.0], "elements": "O Si O Si O O O Si Si Si Si O O O O O O O Si O O O O O O O O Si Si O O O Si Si Si Si O O O O O Si O Si Si O O Si O O O Si Si Si O O Si O O O O O O O O O O Si Si O O Si O O O O Hf O Hf O Hf O O O O O O O Hf O O O O Hf O Hf Hf Hf Hf Hf O O O O O O O O Hf Hf O O O O O O O O Hf Hf O O Hf O Hf O O Hf O Hf O Hf O O Hf O Hf O Hf Hf O Hf O O O O Zr Ge O O O O Ge Ge O O O O O Zr O O O Zr Zr O O Ge", "tags": "111000110111011110001100110111010010110011110001111000000001000001000001122112111111121221121221221122221211112111222112122222222112112122121122111111111111111111111111", "positions_angstrom": [[8.78, 4.265, 11.769], [2.987, 2.383, 12.028], [6.104, 2.911, 9.245], [8.991, 2.382, 6.314], [5.299, 9.043, 7.213], [9.316, 6.219, 5.228], [1.826, 1.555, 12.796], [8.502, 2.614, 11.727], [4.609, 7.704, 7.796], [2.116, 5.243, 11.193], [5.77, 3.195, 12.796], [2.905, 1.743, 10.532], [9.418, 9.768, 7.576], [9.808, 1.872, 12.292], [7.04, 5.408, 9.642], [2.609, 6.816, 11.062], [4.444, 5.034, 9.482], [3.86, 3.095, 8.102], [1.38, 1.75, 6.673], [6.755, 5.609, 5.221], [2.859, 4.03, 12.008], [4.36, 7.856, 9.39], [10.026, 8.776, 5.227], [5.055, 3.831, 5.962], [5.775, 4.193, 11.528], [8.193, 1.935, 10.267], [8.08, 2.36, 7.668], [3.336, 8.271, 10.599], [9.683, 5.604, 11.364], [9.433, 7.139, 11.849], [10.437, 7.407, 7.426], [7.203, 2.378, 12.728], [5.292, 5.45, 5.894], [2.692, 6.386, 6.245], [2.582, 0.612, 9.415], [8.342, 5.941, 8.854], [6.354, 7.186, 13.351], [9.654, 5.577, 9.734], [0.071, 2.704, 6.586], [8.96, 0.892, 5.61], [1.94, 4.574, 9.717], [0.38, 0.758, 12.808], [0.68, 5.307, 12.005], [9.559, 8.82, 11.43], [9.948, 10.167, 6.077], [8.339, 5.241, 7.413], [8.464, 3.611, 5.395], [7.256, 1.794, 8.931], [8.204, 9.504, 11.788], [2.36, 9.576, 10.16], [2.607, 5.294, 14.884], [4.161, 2.634, 6.579], [5.199, 0.071, 7.728], [8.218, 5.172, 5.794], [0.951, 0.298, 6.075], [2.693, 2.35, 5.908], [10.4, 7.28, 5.795], [2.547, 5.174, 7.338], [3.906, 0.121, 8.706], [10.171, 8.721, 9.881], [8.208, 7.57, 8.695], [5.4, 6.366, 7.261], [3.919, 6.022, 5.211], [6.625, 0.3, 8.436], [1.715, 1.569, 8.236], [4.467, 2.215, 12.725], [4.995, 1.237, 6.602], [9.597, 8.398, 8.426], [3.162, 4.442, 8.666], [3.12, 7.67, 7.139], [1.366, 6.71, 5.393], [5.856, 4.367, 9.929], [5.126, 7.949, 18.073], [1.76, 9.697, 23.785], [1.762, 6.199, 23.789], [3.028, 5.091, 17.706], [3.974, 4.486, 19.59], [1.759, 2.697, 23.785], [1.36, 9.651, 18.478], [5.32, 6.177, 20.012], [7.235, 0.074, 15.154], [7.934, 4.562, 17.908], [2.748, 2.676, 19.327], [2.643, 8.011, 17.924], [0.375, 1.046, 18.34], [4.166, 4.45, 21.776], [0.124, 8.021, 18.328], [9.415, 4.455, 21.774], [2.911, 7.948, 23.361], [0.064, 9.709, 20.164], [5.335, 9.625, 20.091], [9.419, 7.947, 21.776], [8.14, 9.883, 19.47], [2.908, 0.948, 23.358], [6.686, 0.95, 21.972], [9.222, 4.43, 19.571], [0.325, 9.697, 22.256], [5.576, 6.199, 22.26], [9.142, 7.901, 19.634], [6.477, 9.482, 18.358], [9.412, 0.954, 21.773], [1.44, 4.45, 21.971], [9.452, 9.701, 23.724], [9.45, 2.702, 23.725], [3.26, 0.413, 17.79], [9.453, 6.199, 23.731], [4.123, 8.145, 14.659], [5.393, 4.366, 18.114], [1.325, 6.241, 18.309], [6.621, 6.122, 18.317], [6.69, 4.451, 21.97], [3.492, 0.321, 15.227], [8.129, 2.477, 19.28], [1.754, 2.541, 16.685], [4.162, 0.949, 21.775], [7.013, 6.199, 23.788], [4.203, 9.7, 23.733], [2.81, 9.71, 19.913], [4.17, 0.971, 19.653], [8.157, 0.95, 23.357], [1.345, 9.616, 16.402], [4.203, 6.197, 23.729], [8.162, 7.948, 23.36], [1.445, 7.949, 21.969], [2.908, 4.447, 23.359], [7.009, 2.701, 23.786], [6.693, 7.948, 21.971], [5.572, 2.7, 22.259], [7.011, 9.698, 23.786], [9.38, 0.961, 19.756], [8.028, 6.124, 19.874], [5.573, 9.698, 22.26], [0.058, 2.714, 20.171], [5.144, 2.751, 20.166], [0.323, 2.7, 22.256], [0.383, 4.256, 18.303], [8.16, 4.45, 23.359], [1.437, 0.948, 21.969], [4.097, 4.782, 16.025], [0.325, 6.2, 22.26], [7.726, 7.845, 18.086], [3.862, 7.904, 19.687], [4.168, 7.955, 21.778], [4.199, 2.699, 23.728], [4.232, 8.743, 11.873], [6.062, 10.006, 13.696], [7.077, 5.762, 14.464], [1.203, 2.68, 18.408], [7.306, 1.804, 16.169], [0.074, 0.493, 14.379], [5.922, 9.742, 16.396], [5.963, 5.934, 16.157], [3.178, 1.579, 16.365], [0.046, 9.459, 15.222], [5.821, 0.988, 18.418], [0.488, 8.008, 14.355], [4.438, 2.796, 16.264], [2.748, 6.204, 19.924], [5.804, 4.167, 14.116], [0.578, 6.068, 14.641], [0.287, 9.814, 12.07], [0.014, 6.145, 20.013], [8.827, 9.511, 15.674], [3.758, 9.117, 16.263], [6.696, 2.749, 17.801], [0.541, 6.166, 16.502], [9.032, 5.606, 14.499], [5.231, 8.537, 13.288]]}, "structure_after_r2SCAN": {"cell_angstrom": [10.5, 10.5, 29.0], "elements": "O Si O Si O O O Si Si Si Si O O O O O O O Si O O O O O O O O Si Si O O O Si Si Si Si O O O O O Si O Si Si O O Si O O O Si Si Si O O Si O O O O O O O O O O Si Si O O Si O O O O Hf O Hf O Hf O O O O O O O Hf O O O O Hf O Hf Hf Hf Hf Hf O O O O O O O O Hf Hf O O O O O O O O Hf Hf O O Hf O Hf O O Hf O Hf O Hf O O Hf O Hf O Hf Hf O Hf O O O O Zr Ge O O O O Ge Ge O O O O O Zr O O O Zr Zr O O Ge", "tags": "111000110111011110001100110111010010110011110001111000000001000001000001122112111111121221121221221122221211112111222112122222222112112122121122111111111111111111111111", "positions_angstrom": [[8.746, 4.168, 11.655], [2.936, 2.324, 11.989], [6.138, 2.911, 9.256], [8.991, 2.382, 6.314], [5.299, 9.043, 7.213], [9.316, 6.219, 5.228], [1.795, 1.611, 12.892], [8.514, 2.521, 11.667], [4.609, 7.704, 7.796], [2.042, 5.151, 11.098], [5.762, 3.052, 12.698], [2.768, 1.593, 10.554], [9.418, 9.768, 7.576], [9.802, 1.801, 12.291], [7.028, 5.427, 9.64], [2.426, 6.733, 10.858], [4.425, 5.022, 9.511], [3.86, 3.095, 8.102], [1.38, 1.75, 6.673], [6.755, 5.609, 5.221], [2.842, 3.971, 11.902], [4.341, 7.806, 9.378], [10.026, 8.776, 5.227], [5.055, 3.831, 5.962], [5.793, 4.161, 11.521], [8.236, 1.8, 10.223], [8.08, 2.36, 7.668], [3.166, 8.192, 10.454], [9.629, 5.542, 11.338], [9.402, 7.093, 11.787], [10.437, 7.407, 7.426], [7.179, 2.233, 12.59], [5.292, 5.45, 5.894], [2.692, 6.386, 6.245], [2.523, 0.544, 9.352], [8.342, 5.941, 8.854], [6.252, 6.98, 13.017], [9.656, 5.558, 9.71], [0.071, 2.704, 6.586], [8.96, 0.892, 5.61], [1.882, 4.448, 9.645], [0.41, 0.719, 12.82], [0.626, 5.193, 11.951], [9.649, 8.792, 11.637], [9.948, 10.167, 6.077], [8.339, 5.241, 7.413], [8.464, 3.611, 5.395], [7.262, 1.777, 8.914], [8.559, 9.429, 12.648], [2.213, 9.462, 9.903], [2.599, 5.019, 14.602], [4.161, 2.634, 6.579], [5.199, 0.071, 7.728], [8.218, 5.172, 5.794], [0.951, 0.298, 6.075], [2.693, 2.35, 5.908], [10.4, 7.28, 5.795], [2.547, 5.174, 7.338], [3.906, 0.121, 8.706], [9.917, 8.833, 9.966], [8.208, 7.57, 8.695], [5.4, 6.366, 7.261], [3.919, 6.022, 5.211], [6.625, 0.3, 8.436], [1.715, 1.569, 8.236], [4.442, 2.12, 12.593], [4.995, 1.237, 6.602], [9.597, 8.398, 8.426], [3.162, 4.442, 8.666], [3.12, 7.67, 7.139], [1.366, 6.71, 5.393], [5.858, 4.368, 9.929], [4.922, 7.844, 17.58], [1.623, 9.32, 23.4], [1.624, 5.823, 23.404], [2.973, 4.713, 17.358], [3.909, 4.097, 19.191], [1.621, 2.32, 23.4], [1.278, 9.279, 18.157], [5.237, 5.849, 19.567], [7.49, -0.359, 14.468], [7.902, 4.182, 17.442], [2.663, 2.318, 18.911], [2.512, 7.593, 17.633], [0.353, 0.7, 17.955], [4.028, 4.073, 21.39], [0.023, 7.652, 17.993], [9.278, 4.078, 21.389], [2.774, 7.571, 22.976], [-0.037, 9.357, 19.79], [5.288, 9.3, 19.684], [9.281, 7.57, 21.391], [8.092, 9.516, 18.998], [2.77, 0.571, 22.973], [6.549, 0.573, 21.587], [9.161, 3.996, 19.16], [0.188, 9.321, 21.871], [5.439, 5.822, 21.875], [9.017, 7.53, 19.25], [6.462, 9.168, 17.799], [9.274, 0.577, 21.388], [1.303, 4.073, 21.586], [9.314, 9.325, 23.339], [9.312, 2.325, 23.34], [3.227, 0.075, 17.417], [9.316, 5.822, 23.346], [4.057, 7.746, 14.395], [5.354, 3.942, 17.708], [1.257, 5.874, 18.008], [6.601, 5.659, 17.953], [6.553, 4.074, 21.584], [3.5, -0.091, 14.851], [8.071, 2.062, 18.725], [1.772, 2.175, 16.206], [4.024, 0.572, 21.39], [6.875, 5.822, 23.403], [4.065, 9.323, 23.348], [2.73, 9.344, 19.546], [4.16, 0.588, 19.252], [8.02, 0.573, 22.972], [1.395, 9.199, 16.089], [4.065, 5.82, 23.344], [8.024, 7.572, 22.974], [1.308, 7.572, 21.584], [2.77, 4.07, 22.974], [6.872, 2.324, 23.401], [6.555, 7.571, 21.586], [5.435, 2.324, 21.874], [6.874, 9.321, 23.401], [9.306, 0.607, 19.356], [7.969, 5.685, 19.5], [5.436, 9.321, 21.875], [-0.112, 2.35, 19.832], [5.028, 2.365, 19.812], [0.185, 2.323, 21.871], [0.329, 3.836, 17.901], [8.022, 4.073, 22.974], [1.299, 0.572, 21.584], [4.095, 4.449, 15.709], [0.187, 5.823, 21.874], [7.585, 7.425, 17.746], [3.802, 7.558, 19.296], [4.03, 7.578, 21.393], [4.062, 2.322, 23.343], [3.938, 8.644, 11.78], [5.976, 9.761, 13.261], [7.03, 5.654, 14.224], [1.202, 2.302, 17.89], [7.39, 1.384, 15.565], [0.028, 0.274, 14.326], [6.168, 9.349, 15.839], [5.887, 5.746, 15.892], [3.203, 1.194, 15.948], [0.048, 9.121, 14.96], [5.778, 0.674, 17.926], [0.522, 7.739, 13.994], [4.448, 2.428, 15.862], [2.688, 5.821, 19.58], [5.787, 3.971, 14.044], [0.587, 5.795, 14.355], [0.463, 9.83, 11.96], [-0.075, 5.735, 19.635], [8.9, 9.062, 15.537], [3.655, 8.73, 15.981], [6.712, 2.322, 17.152], [0.458, 5.835, 16.199], [8.978, 5.463, 14.153], [5.082, 8.319, 13.058]]}, "run_times": ["melt and quench of 2 cells with the learned potential PET-MAD, 64 runs (168 atoms): 2,109 to 6,136 s each on 4 vCPUs (AMD EPYC, Intel Xeon).", "r²SCAN relaxation, 128 runs (168 atoms): 109 to 1,569 s each on 16 vCPUs (AMD EPYC, Intel Xeon).", "HSE06 single point, 4 runs (168 atoms): 424 to 1,477 s each on 16 vCPUs (AMD EPYC, Intel Xeon)."]}